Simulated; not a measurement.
{"formula": "Pd3AgAu", "space_group": "C2/m", "property": "Bader charges", "method": {"name": "r²SCAN, with Bader's analysis of the density", "program": "our DFT code", "known_error": "In our tests on over 100 crystals, our DFT code's and VASP's mean charges of an element differed by 0.01 e in the median, and by about 0.3 e at most, in perchlorates, where our DFT code's match a calculation with all the electrons."}, "notes": ["Sites are numbered by element in the order of the structure's list, and are given only where an element's atoms differ by 0.05 e or more.", "A Bader charge is not an oxidation state: in a salt it's usually smaller, and in an alloy it also counts how the atoms share the space.", "Our own script averages the atoms' charges, and gives any maximum of the density on a bond between two like atoms of a non-metal or metalloid to those atoms.", "Electrons between the atoms, as in an electride, count as an atom's unless the density has a maximum there.", "The values leave out spin–orbit coupling."], "caution": "The crystal's structure or ground state is in some doubt; see the notes after the results.", "values": {"mean_charges_e": {"Pd": -0.01, "Ag": 0.2, "Au": -0.17}, "charges_of_unlike_sites_e": {"Pd1": 0.02, "Pd2": -0.04, "Pd3": -0.01}, "mean_basin_volumes_Å3": {"Pd": 15.5, "Ag": 15.0, "Au": 17.6}}, "structure": {"cell": {"a": 14.44, "b": 3.97, "c": 5.645, "beta": 101.51}, "sites": [["Pd", "4i", 0.0008, 0, 0.2549], ["Pd", "4i", 0.2002, 0, 0.3563], ["Pd", "4i", 0.4009, 0, 0.4506], ["Ag", "4i", 0.1991, 0, 0.8471], ["Au", "4i", 0.4001, 0, 0.9464]], "relaxed_in": "r²SCAN", "starting_structure": "a calculated one from the Alexandria database"}, "ground_state": {"method": "r²SCAN", "program": "our DFT code", "energy_above_hull_meV_per_atom": 14, "magnetic_order": "ferromagnetic", "kind_of_order_is_decided_in_this_method": false}, "notes_on_the_results": {"notes": ["The remaining notes are on the crystal's structure and ground state.", "The magnetic order is undecided, since the lowest states are too close to rank with confidence. DFT often gives a metal weak moments that the real one lacks, so this one's may not be real.", "The moments vanish in a run with spin–orbit coupling, so the magnetic order that is given may exist only without it."]}, "run_times": {"this_property": ["Our DFT code, r²SCAN single point with Bader charges (10 atoms, 588 k-points, spin-polarised): 70 s on 16 vCPUs (AMD EPYC)."]}}